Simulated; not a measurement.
{"formula": "Ba2Mg15Ag2", "space_group": "R-3m", "property": "orbital make-up of the electronic states", "method": {"name": "r²SCAN, with Löwdin's projections of the states", "program": "our DFT code", "known_error": "In our tests on 61 crystals, our DFT code and VASP agreed within 0.05 eV on a centre and 1 point on a share nine times in ten, but another choice of orbitals often changes a share by 10 to 60% of itself, and typically moves a centre by 0.1 eV, or by 0.3 for an early metal's d and 0.7 for a metal's p."}, "notes": ["Our DFT code projects the states on free atoms' orbitals, made orthogonal by Löwdin's method, and our own script averages over energy, so counts and shares are approximate.", "A shell's centre is the mean energy of the middle 80% of its filled states, over all its element's atoms, and its marks are the means around their 10% and 90% points. Its count includes its share of the bonds, so a formally empty shell has one too.", "Energies are from the Fermi level, and states are counted down to −12 eV, or −17 for Ba 5p. A shell may have gaps between its marks, so its centre is a mean and needn't be a level. Weight in a distant band can pull a mark far out, and the centre too.", "Densities of states are of both spins, and are converged to about 5%, except beside narrow peaks and in dips. Those at the Fermi level are averaged over about 0.1 eV, so beside a steep edge they take in its tail.", "The empty d shell of Ba is projected on for the shares, and not for the counts.", "The d shell of Ba is wide enough to take in part of the neighbours' states, so its weight at the Fermi level can be too high.", "These states are calculated without spin–orbit coupling, which would split Ba 5p."], "caution": "Some of these results are doubtful; see the notes after them.", "structure": {"cell": {"a": 10.488, "c": 15.335}, "sites": [["Ba", "6c", 0, 0, 0.3372], ["Mg", "9d", 0.5, 0, 0.5], ["Mg", "18f", 0.2857, 0, 0], ["Mg", "18h", 0.1632, 0.8368, 0.1793], ["Ag", "6c", 0, 0, 0.0966]], "relaxed_in": "r²SCAN", "starting_structure": "a calculated one from the Alexandria database"}, "values": {"filled_shells": {"Ba 5p": {"electrons_per_atom": 6.0, "centre_eV": -13.74, "lower_mark_eV": -13.8, "upper_mark_eV": -13.7}, "Ag 4d": {"electrons_per_atom": 9.9, "centre_eV": -4.66, "lower_mark_eV": -5.0, "upper_mark_eV": -4.0}}, "states_at_the_fermi_level_per_eV_per_atom": 0.5, "mean_states_per_eV_per_atom_in_ranges_from_the_fermi_level": {"−1.5 to 0 eV": 0.47, "−0.3 to 0 eV": 0.51, "0 to 0.3 eV": 0.49, "0 to 1.5 eV": 0.37}, "shares_at_the_fermi_level_percent": {"Ba 5d": 28, "Ag 4d": 1, "the rest": 72}, "states_at_the_fermi_level_per_eV_per_atom_of_its_element": {"Ba 5d": 1.31, "Ag 4d": 0.028}}, "ground_state": {"method": "r²SCAN", "program": "our DFT code", "energy_above_hull_meV_per_atom": 63, "magnetic_order": "none"}, "notes_on_the_results": {"notes": ["Within 1.5 eV of the Fermi level the density of states, per eV and atom and averaged over about 0.1 eV, is highest (0.54) at −0.35 eV. Within 1.5 eV of the Fermi level it is lowest (0.27) at +0.95 eV.", "The rest of the states lies in shells that aren't named, such as most elements' outer s, or in no orbital, as between the atoms. At the Fermi level it is so large that the named shells are a poor description. Most metals' empty p shells aren't projected on, so their neighbours' counts and shares take in part of that weight."]}, "run_times": {"this_property": ["Our DFT code, r²SCAN single point with density of states, 2 runs (19 atoms, 5×5×5 k-mesh, 9×9×9 k-mesh for the density of states): 54 to 57 s each on 16 vCPUs (Intel Xeon).", "Of these, the runs added for the analysis of the shells (methods run: r²SCAN) used 15 vCPU-minutes.", "Of these, the runs added for the analysis of the Fermi level (methods run: r²SCAN) used 14 vCPU-minutes.", "A calculation may also rest on runs that weren't added for it."]}}